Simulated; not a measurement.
{"formula": "Ta3S5", "space_group": "P1", "property": "surface energy and work function", "of": {"face": "(0 1 -1)", "terminations": ["Ta, with 5 S at 1.24 Å beneath it as cut", "5 S, with 5 Ta at 1.57 Å, 5 S at 3.12 Å and Ta at 4.36 Å beneath it as cut"]}, "method": {"name": "r²SCAN on a slab", "program": "dft", "known_error": "In our r²SCAN tests, work functions were 0.2 eV too low on average and up to 0.7 (37 faces of 16 crystals), and five elements' mean surface energies within 21% of measurement; compounds' are untested."}, "notes": ["Those differ slightly, which adds to the error of any difference between the runs, and can by itself fail a check.", "The surface stress is rough: in our test on one face of a metal, it went from 0.8 to 1.9 N/m with the mesh and the thickness.", "The cut breaks 6.2 Ta–S (2.52 to 2.54 Å) and 2.1 Ta–Ta (3.22 Å) bonds per nm², for the two new faces together.", "The slab's two sides differ, so its energy and stress are their means, and any pair of numbers is in the order of the terminations.", "The slab is bare and stoichiometric. A learned potential (PET-OMat) chose its cut and starting positions, from which r²SCAN relaxed it, with its middle held. A reconstruction may have been missed, and no other thickness was tried.", "The values leave out spin–orbit coupling."], "caution": "The crystal's structure or ground state is in some doubt; see the notes after the results.", "structure": {"cell": {"a": 5.796, "b": 7.132, "c": 7.891, "alpha": 108.34, "beta": 97.19, "gamma": 105.59}, "sites": [["Ta", "1a", 0, 0, 0], ["Ta", "1a", 0.0739, 0.3143, 0.78], ["Ta", "1a", 0.1974, 0.3949, 0.3997], ["Ta", "1a", 0.4051, 0.7927, 0.7963], ["Ta", "1a", 0.5998, 0.1948, 0.1924], ["Ta", "1a", 0.8027, 0.5905, 0.5953], ["S", "1a", 0.0356, 0.6508, 0.91], ["S", "1a", 0.1034, 0.9507, 0.6907], ["S", "1a", 0.2348, 0.0425, 0.2973], ["S", "1a", 0.303, 0.3566, 0.093], ["S", "1a", 0.451, 0.4371, 0.7016], ["S", "1a", 0.5007, 0.7469, 0.4939], ["S", "1a", 0.6341, 0.8428, 0.0991], ["S", "1a", 0.7022, 0.1538, 0.8893], ["S", "1a", 0.8192, 0.2231, 0.4875], ["S", "1a", 0.9029, 0.5516, 0.2956]], "relaxed_in": "r²SCAN", "starting_structure": "a guess, made by putting other elements into another crystal's structure, and relaxing or resizing it with learned potentials", "slab": {"atoms": 32, "thickness_A": 12.0, "surface_cell": {"a": 5.8, "b": 8.81, "gamma": 109.2}}}, "values": {"mean_surface_energy_J_per_m2": 0.75, "work_function_eV": [3.86, 5.94], "mean_tensile_surface_stress_averaged_over_directions_N_per_m": -1.1, "outer_atoms_move_out_from_slab_middle_A": [{"Ta": -0.6}, {"S": -0.03}]}, "ground_state": {"method": "r²SCAN", "program": "dft", "energy_above_hull_meV_per_atom": 0, "magnetic_order": "none"}, "notes_on_the_results": {"notes": ["Another cut of this face gives 0.72 J/m², as the mean of its two sides.", "The remaining notes are on the crystal's structure and ground state.", "The ground state's bands, in r²SCAN, touch or overlap only slightly, and that functional can close a real gap."]}, "run_times": {"this_property": ["The learned potential PET-OMat, first guess at the structure, which DFT may not use (16 atoms): 10 s on 4 vCPUs (Intel Xeon).", "The learned potential PET-OMat, screening and relaxations of candidate slabs, 3 runs (at most 112 atoms): from 99 s (1 face) to 6.8 min (22 faces) on 16 vCPUs (Intel Xeon), summing to 10 min.", "r²SCAN relaxation in a fixed cell, 5 runs (cell with vacuum): from 95 s (32 atoms, 35 k-points, 7 steps) to 13 min (80 atoms, 15 k-points, 19 steps) on 16 vCPUs (AMD EPYC), summing to 27 min.", "r²SCAN single point, 9 runs: from 68 s (16 atoms, 696 k-points) to 2.9 min (80 atoms, 28 k-points, cell with vacuum) on 16 vCPUs (AMD EPYC), summing to 18 min.", "r²SCAN relaxation in a fixed cell (80 atoms, 12 k-points, cell with vacuum, 12 steps): 48 min on 16 vCPUs (AMD EPYC).", "r²SCAN single point (80 atoms, 24 k-points, cell with vacuum): 9.2 min on 16 vCPUs (AMD EPYC).", "Together these used 30 vCPU-hours.", "These runs were for 6 cuts of its faces together."]}}